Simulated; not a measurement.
{"formula": "Ta0.25V0.75", "space_group": "Im-3m", "property": "random alloy", "of": {"alloy": "Ta1-xVx", "x": 0.75}, "method": {"name": "r²SCAN on a special quasirandom cell of 60 atoms, at 0 K and without the entropy of mixing", "program": "The DFT code, and icet 4.0 for the arrangement", "known_error": "In our tests on six alloys of two metals, the mixing energy missed the measured or fitted one by 17 meV per atom on average, and by 48 in Cu–Au."}, "notes": ["Neither end member was found to have moments, and the cell was calculated without spin.", "The distances are means over each shared site's 8 nearest atoms.", "The formation energy is relative to bcc Ta and bcc V.", "Our list of phases has no other structure of this formula, so none was compared."], "structure": {"cell": {"a": 3.076}, "sites": [[{"Ta": 0.25, "V": 0.75}, "2a", 0, 0, 0]], "relaxed_in": "r²SCAN", "starting_structure": "one between the relaxed Ta and V, both begun in the structure of Ta, which is a measured one from the Crystallography Open Database"}, "values": {"mixing_energy_meV_per_atom": 45.0, "interaction_parameter_eV_per_shared_site": 0.24, "formation_energy_eV_per_atom": 0.045, "density_g_per_cm3": 9.53, "volume_Å3_per_atom": 14.55, "volume_above_vegards_law_percent": 1.2, "mean_nearest_neighbour_distances_Å": {"Ta–Ta": 2.77, "Ta–V": 2.7, "V–V": 2.63}}, "ground_state": {"method": "r²SCAN", "program": "dft", "energy_above_hull_meV_per_atom": 147}, "notes_on_the_results": {"notes": ["Among measured and predicted phases the hull is of TaV2 (P6_3/mmc) and V in its lowest form, and lies 102 meV per atom below the end members in this structure, from which the mixing energy is taken.", "The mixing energy takes the end members on the cell's own k-points, and would be 45.6 meV per atom with them on their usual meshes. In our tests on small cells of metals, the k-points left errors of up to 4 meV per atom in the mixing energy.", "The structure is the supercell's average, in Ta's symmetry, and the atoms lie up to 0.18 Å from its sites. A learned potential took the relaxation's first steps, and DFT finished it.", "The TaV₂ on the hull lies 15 meV per atom below a measured form, which is in space group Fd-3m (COD 1527465)."]}, "run_times": {"this_property": ["r²SCAN single point, 14 runs: from 1 s (1 atom, 15×15×15 k-mesh, light settings) to 33 s (1 atom, 7,500 k-points) on 4 vCPUs, summing to 99 s.", "r²SCAN single point (60 atoms, 5×5×5 k-mesh): 14 min on 16 vCPUs (AMD EPYC).", "r²SCAN relaxation, 7 runs (1 atom): from 5 s (17×17×17 k-mesh, 4 steps) to 28 s (26×26×26 k-mesh, spin-polarised, 4 steps) on 4 vCPUs, summing to 1.8 min.", "r²SCAN relaxation (60 atoms, 60 k-points, 6 steps): 40 min on 16 vCPUs (AMD EPYC).", "r²SCAN single point with band energies, 2 runs (1 atom): 2 s (14×14×14 k-mesh, bands at 376 k-points) and 2 s (15×15×15 k-mesh, bands at 467 k-points) on 4 vCPUs.", "r²SCAN single point with density of states (1 atom, 20×20×20 k-mesh): 2 s on 4 vCPUs (Intel Xeon).", "r²SCAN+SOC single point with density of states (1 atom, 20×20×20 k-mesh): 8 s on 4 vCPUs (Intel Xeon).", "The learned potential PET-OMat, first guess at the structure, which DFT may not use (1 atom): 11 s on 4 vCPUs (AMD EPYC).", "The learned potential PET-MAD, relaxations of the shaken end members, with the choice of their supercell (60 atoms): 44 s on 4 vCPUs (AMD EPYC).", "icet and the learned potential PET-MAD, search for a special quasirandom structure, and its relaxation to start DFT from (60 atoms): 28 s on 4 vCPUs (AMD EPYC).", "Together these used 15 vCPU-hours.", "Of these, the runs added for a random alloy's supercell used 15 vCPU-hours.", "Its runs, timed or not, include those on its pure end members."]}}